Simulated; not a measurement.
{"formula": "Li2MoO3", "space_group": "C2/m", "property": "altermagnetism and spin splitting", "method": {"name": "r²SCAN+U (U = 2.7 eV on Mo)", "program": "dft", "known_error": "Its classing of a given order agreed with a second analysis for all 137 antiferromagnets in our tests, so it is as sure as the calculated order and structure."}, "notes": ["The remaining notes are on the crystal's structure and ground state.", "The gap in r²SCAN+U may be too narrow, but a U on Mo or W can also open a gap in a crystal that is really a metal.", "r²SCAN+U can choose the wrong magnetic order, or give one to a crystal that really has none."], "caution": "The crystal's structure or ground state is in some doubt; see the notes after the results.", "values": {"is_altermagnet": false, "largest_spin_moment_within_a_sphere_μB": 1.01}, "structure": {"cell": {"a": 5.159, "b": 8.881, "c": 5.217, "beta": 110.19}, "sites": [["Li", "2a", 0, 0, 0], ["Li", "2d", 0, 0.5, 0.5], ["Li", "4g", 0, 0.3437, 0], ["Mo", "4h", 0, 0.1751, 0.5], ["O", "4i", 0.2283, 0, 0.725], ["O", "8j", 0.2448, 0.3264, 0.744]], "relaxed_in": "r²SCAN+U (U = 2.7 eV on Mo)", "starting_structure": "a calculated one from the Materials Project"}, "ground_state": {"method": "r²SCAN+U", "program": "dft", "energy_above_hull_meV_per_atom": 11, "magnetic_order": "antiferromagnetic"}, "notes_on_the_results": {"notes": ["In the calculated order, spins are opposed in all of the Mo–Mo pairs at 2.90 Å and in all at 3.11 Å. The real crystal's pattern can be another.", "It isn't an altermagnet, since a translation takes one spin's atoms to the other's, which makes the two spins' bands the same at every k-point. None of the orders that were searched is one.", "The remaining notes are on the crystal's structure and ground state.", "The crystal's relaxation began in space group P-1 with 12 atoms in the primitive cell, and ended within 0.03 Å of the higher symmetry of space group C2/m.", "A U works against bonds between atoms of Mo or W, and favours moments in their place. In this crystal, atoms of Mo or W have moments, and their polyhedra share edges or faces. Not all such neighbours really bond. But if these do, their moments, their couplings and the gap may be false, and a form with shorter bonds may be more stable. An oxide may also seem much more stable than it is: of 36 with such moments, the U lowered the energy above the hull in 28, and by over 100 meV per atom in 11."]}}